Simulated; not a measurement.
{"formula": "TmScIn2Te4", "space_group": "P2/m", "property": "relaxed structure and formation energy", "method": {"name": "r²SCAN+rVV10", "program": "our DFT code"}, "notes": ["A learned potential took the relaxation's first steps, and DFT finished it. No distortion of lower symmetry was looked for, except any that an order of spins or orbitals brings, so the crystal may be unstable against one.", "The values with spin–orbit coupling rest on a further run, with no atom moved. All the others leave it out. In our tests on six compounds, our DFT code and VASP differed by 0.01 eV per atom on average in the coupling's effect on the formation energy. The coupling's change in the states at the Fermi level is from a coarse mesh of k-points, which in our tests left it up to 0.06 per eV per atom off.", "The hull is built from a list of measured and predicted phases of these elements, in the same method. Most of those were relaxed by a learned potential and then loosely by DFT, which in a few left the potential's cell as it was.", "A label such as In1 counts that element's sites, in the structure's order.", "Our list of phases has no other structure of this formula, so none was compared.", "Tm is calculated as trivalent, with its 4f electrons held in the core, so their moment and levels are left out. Its PAW file is pslibrary's, regenerated with an added f projector that was set by agreement with VASP.", "Holding 4f in the core leaves false steps in formation energy from one lanthanide to the next. The energy above the hull mostly cancels these steps. A frozen 4f shell overstates the lanthanides' contraction.", "Its values with spin–orbit coupling are our DFT code's without it, plus the changes that VASP finds in r²SCAN, since our DFT code can't add it with our PAW files that hold 4f electrons in the core."], "caution": "Some of these results are doubtful; see the notes after them.", "values": {"formation_energy_eV_per_atom": -1.045, "energy_above_hull_meV_per_atom": 26, "band_gap_eV": 0.0, "states_at_fermi_level_per_eV_per_atom": 0.07, "unenhanced_sommerfeld_coefficient_mJ_per_K2_per_mol_of_atoms": 0.17, "density_g_per_cm3": 6.34, "volume_Å3_per_atom": 31.24, "magnetic_order_without_4f_moments": "none", "formation_energy_with_spin_orbit_eV_per_atom": -1.031, "band_gap_with_spin_orbit_eV": 0.0, "states_at_fermi_level_with_spin_orbit_per_eV_per_atom": 0.08, "dimensions_of_bonding": 3, "is_polar": false, "nearest_neighbours_Å": {"Sc–Te": 2.96, "Tm–Te": 3.03, "In–Te": 3.32}, "neighbours": {"Tm": "6 Te at 3.03 Å [TmTe₆ octahedron]", "Sc": "6 Te at 2.96 Å [ScTe₆ octahedron]", "In1": "6 Te (2 at 3.37 and 4 at 3.38 Å) [InTe₆ octahedron, angles 78 to 102°]", "In2": "6 Te at 3.32 Å [InTe₆ octahedron, angles 78 to 102°]", "Te1": "2 Sc at 2.96 Å, 1 Tm at 3.03 Å and 3 In (1 at 3.32 and 2 at 3.38 Å)", "Te2": "1 Sc at 2.96 Å, 2 Tm at 3.03 Å and 3 In (2 at 3.32 and 1 at 3.37 Å)"}, "lowest_mixture_of_other_formulas": [{"formula": "Sc2Te3", "space_group": "Fddd", "share_of_atoms": 0.312, "formation_energy_eV_per_atom": -1.442, "structure_is_from": "the Materials Project"}, {"formula": "Tm2Te3", "space_group": "Fddd", "share_of_atoms": 0.312, "formation_energy_eV_per_atom": -1.635, "structure_is_from": "the Materials Project"}, {"formula": "In4Te3", "space_group": "Pnnm", "share_of_atoms": 0.292, "formation_energy_eV_per_atom": -0.377, "structure_is_from": "the Materials Project"}, {"formula": "In", "share_of_atoms": 0.083}], "energy_above_that_mixture_meV_per_atom": 26}, "structure": {"cell": {"a": 7.38, "b": 4.26, "c": 8.32, "beta": 107.16}, "sites": [["Tm", "1a", 0, 0, 0], ["Sc", "1e", 0.5, 0.5, 0], ["In", "1f", 0, 0.5, 0.5], ["In", "1g", 0.5, 0, 0.5], ["Te", "2m", 0.2694, 0, 0.7872], ["Te", "2n", 0.2459, 0.5, 0.2168]], "relaxed_in": "r²SCAN+rVV10", "before_relaxation": {"source": "a calculated one from the Alexandria database", "space_group": "P2/m", "cell": {"a": 7.454, "b": 4.305, "c": 8.424, "beta": 107.12}, "sites": [["Tm", "1a", 0, 0, 0], ["Sc", "1e", 0.5, 0.5, 0], ["In", "1f", 0, 0.5, 0.5], ["In", "1g", 0.5, 0, 0.5], ["Te", "2m", 0.2708, 0, 0.7894], ["Te", "2n", 0.246, 0.5, 0.2149]]}}, "notes_on_the_results": {"notes": ["The states at the Fermi level are averaged over about 0.1 eV. Its bands overlap so little that this average may be what gives it most of them, so they and the Sommerfeld coefficient are only rough.", "Through its 6 Te, Tm shares edges with 2 Tm, 4 Sc and 6 In, and corners with 6 In. Through its 6 Te, Sc shares edges with 4 Tm, 2 Sc and 6 In, and corners with 6 In. Through its 6 Te, In1 shares edges with 4 Tm, 2 Sc and 6 In, and corners with 6 Sc. Through its 6 Te, In2 shares edges with 2 Tm, 4 Sc and 6 In, and corners with 6 Tm.", "The formation energy is relative to hcp Tm (taken without spin, though weak 5d moments would lower that metal by about 25 meV per atom in r²SCAN with 4f frozen), hcp Sc (ferromagnetic in r²SCAN+rVV10, unlike the real metal; the moments lower that metal by about 40 meV per Sc atom), fcc In and trigonal Te.", "No lower state came from starting with parallel spins.", "It has no gap, as the valence and conduction bands overlap, by at least 0.16 eV.", "In VASP's r²SCAN it has no gap with spin–orbit coupling, as the valence and conduction bands overlap by at least 0.22 eV. Without it there is none, as they overlap by at least 0.16 eV. The two overlaps come from different k-points, so a change in them needn't all be the coupling's.", "Its bands, in r²SCAN+rVV10, touch or overlap only slightly, and that functional can close a real gap."], "on_the_method": {"known_error": "On compounds with a large volume per atom in our tests, it missed measured formation enthalpies by 0.06 eV per atom and volumes by 1.7% on average. Its competing phases and elements may have used any of our builds. Put on one zero, their energies agreed within 0.13 meV per atom in nine of ten, but about one magnetic run in fifty ended in another state."}}, "run_times": {"relaxation_and_ground_state": ["The learned potential PET-OMat, first guess at the structure, which DFT may not use (8 atoms): 10 s on 4 vCPUs (AMD EPYC).", "Our DFT code, r²SCAN+rVV10 single point, 2 runs (8 atoms): 12 s (140 k-points, light settings) and 26 s (36 k-points, spin-polarised) on 4 vCPUs (Intel Xeon).", "Our DFT code, r²SCAN+rVV10 single point, 2 runs (8 atoms, 140 k-points, spin-polarised, light settings): 10 s each on 16 vCPUs (Intel Xeon).", "Our DFT code, r²SCAN+rVV10 relaxation, 2 runs (8 atoms): 20 s (360 k-points, 5 steps) and 33 s (160 k-points, 6 steps) on 16 vCPUs (Intel Xeon).", "Our DFT code, r²SCAN+rVV10 single point with band energies, 3 runs (8 atoms, 200 k-points): from 9 s (bands at 25 k-points) to 15 s (bands at 261 k-points) on 16 vCPUs (Intel Xeon), summing to 37 s."]}}